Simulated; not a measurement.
{"conductor": "Cu (fcc)", "grain_boundary": "asymmetric 52.2° boundary (3 -4 0)/(2 -11 10) (Σ75)", "guest": "Cl", "series": ["Cl at the asymmetric 52.2° boundary (3 -4 0)/(2 -11 10) (Σ75) of Cu (fcc)", "4.17 guests per nm² at the asymmetric 52.2° boundary (3 -4 0)/(2 -11 10) (Σ75) of Cu (fcc)"], "method_of_the_energies": "Plane-wave PAW DFT in our DFT code, at 0 K, without vibrations or spin–orbit coupling. The periodic cell has 259 atoms, and two boundaries about 16 Å apart, which an inversion makes alike. r²SCAN relaxed its atoms (to 0.015 eV/Å, on a coarser mesh, and without the program's test for saddles) and its third vector. The energies are single points on a mesh of 20 k-points in the whole zone, in a single layer along the normal, with a Gaussian smearing of 0.15 eV extrapolated to none, and with the search for lower electronic states on. Those in PBEsol and RPBE are on r²SCAN's structures, scaled evenly to each method's own bulk volume. The plane waves fade out smoothly around 540 eV in r²SCAN, 510 eV in PBEsol and 510 eV in RPBE. The segregation energy is the mean cost of moving a guest to the boundary from the perfect crystal, so a negative one favours the boundary. In the perfect crystal the guest has the lowest of 4 forms that r²SCAN relaxed, in holes that a learned potential proposed or in an atom's place. That cell is fixed, and has 144 sites and 78 k-points. Any of the host's atoms that are gained or lost count at the bulk's energy. The clean boundary has the same cutoffs and k-points.", "method_of_the_resistance": "Landauer transmission at zero bias between two semi-infinite perfect crystals, from plane-wave PAW DFT in our DFT code, in r²SCAN, PBEsol and LAK (the meta-GGA of Lebeda, Aschebrock and Kümmel), all on one structure. The junction's potential comes from a slab of 383 atoms, with about 15 Å or more of each crystal, k-points that span 38 Å or more, a Gaussian smearing of 0.1 eV and no search for lower electronic states. Each crystal's potential comes from a bulk run of its own. The plane waves fade out smoothly around 540 eV in r²SCAN, 510 eV in PBEsol and 570 eV in LAK. The conductance per area, G, is averaged over the electrons' energies at 300 K, with the atoms at rest, and is summed over 62 inequivalent k-points in r²SCAN, on a fixed mesh of 12×10. With G₁ and G₂ the perfect crystals' ballistic conductances, the specific resistance is 1/G − (1/G₁ + 1/G₂)/2, a formula that takes the arriving electrons' directions to be randomised. 1 fΩ m² is 10⁻¹⁵ Ω m². The junction is one boundary of the periodic cell, cut midway to the next on each side, and not relaxed again. The program's second, refined self-consistent run was left out.", "structure_found_by": "The clean boundary is the lowest that r²SCAN relaxed after a search on learned potentials. Each of its repeats was given 4 guests. 2 independent searches, and one more from their best, made 4,142 trials on the learned NEP89 and PET-MAD-XS, many with annealing, that varied the guests' places and the host's atoms. The learned PET-MAD ranked the best, and another learned potential annealed the lowest again. r²SCAN relaxed 7 candidates, and this is the lowest that ended soundly, as the relaxation's mesh ranked them. No larger repeat was tried, and the search kept the boundary to a layer about 10 Å thick. The host could rebuild, so the added resistance includes any change of the host's own form, and the segregation energy any gain that the clean boundary's search had missed.", "tests": "For three lone O and C atoms at such boundaries in Ru and Cu, finer meshes at the boundary changed the segregation energy by at most 0.025 eV (2.5%). A finer sum over k-points, with 15 Å of each crystal in place of 11, changed the added resistance by at most 3% of itself. Thicker grains weren't tested with a guest. Without one, grains about 1.7 times as thick changed the resistance by 7% in MoSi2, by 4% in Cu and by under 2% in seven other conductors. On 15 ordered grain boundaries in 11 conductors, 25 Å of each crystal in the slab changed the resistance by at most 0.5%. As a second code, SIESTA with TBtrans repeated 21 of our smaller general boundaries and faults in PBEsol, on the same structures and by the same formula. Of those, 9 had guests, and all were drawn at random. Our DFT code's whole resistance differed from SIESTA's by a median 0.9%, and by at most 19%.", "lab_check": "We found no usable measurement of what a known amount of an impurity adds to a boundary's resistance. On elemental metals' clean boundaries this method missed its lab check, as in earlier studies, since real polycrystals resisted up to several times as much. These energies haven't been compared with measurements.", "geometry": {"chosen": "At random, from the boundaries with unlike planes on the two sides that fit a small periodic cell, are turned by over 15° and lie over 10° from a symmetric one, leaving out those near Σ3 to Σ11. It stands for a general boundary, but isn't a draw from a real film's.", "lower grain": {"plane": "(3 -4 0)", "along_x": "[4 3 1]"}, "upper grain": {"plane": "(2 -11 10)", "along_x": "[5 0 -1]"}, "disorientation_deg": 52.2, "that_smallest_equivalent_rotation's_axis_from_the_boundary's_normal_deg": 90, "sigma": 75, "largest_strain_of_either_grain_in_the_plane_percent": 0.0, "r²SCAN_lattice_constants_A": [3.576, 3.576, 3.576]}, "doubts": ["Some of these results are doubtful; see the notes after them."], "guests_per_nm2": 4.17, "segregation_energy_eV": {"r²SCAN": -2.01, "PBEsol": -1.73, "RPBE": -1.75}, "resistance": {"r²SCAN": {"specific_resistance_fOhm_m2": 0.804, "conductance_per_fOhm_m2": 0.6025, "perfect_crystal's_ballistic_conductance_per_fOhm_m2": 1.17, "percent_of_channels_reflected": 48.4, "percent_that_must_reflect_for_want_of_a_channel_at_the_same_wavevector_of_this_cell": 3.0, "change_in_the_resistance_on_every_other_k_point_percent": 0.1}, "PBEsol": {"specific_resistance_fOhm_m2": 0.766, "conductance_per_fOhm_m2": 0.6167, "perfect_crystal's_ballistic_conductance_per_fOhm_m2": 1.17, "percent_of_channels_reflected": 47.2, "percent_that_must_reflect_for_want_of_a_channel_at_the_same_wavevector_of_this_cell": 3.0, "change_in_the_resistance_on_every_other_k_point_percent": 0.0}, "LAK": {"specific_resistance_fOhm_m2": 0.832, "conductance_per_fOhm_m2": 0.5921, "perfect_crystal's_ballistic_conductance_per_fOhm_m2": 1.17, "percent_of_channels_reflected": 49.2, "percent_that_must_reflect_for_want_of_a_channel_at_the_same_wavevector_of_this_cell": 3.0, "change_in_the_resistance_on_every_other_k_point_percent": 0.0}}, "its_range_across_methods_as_percent_of_their_mean": 8.2, "resistivity_that_one_such_boundary_across_a_line_every_10_nm_would_add_uOhm_cm": {"r²SCAN": 8.04, "PBEsol": 7.66, "LAK": 8.32}, "the_clean_boundary": {"r²SCAN_energy_J_m2": 0.93, "specific_resistance_fOhm_m2": {"r²SCAN": 0.196, "PBEsol": 0.195, "LAK": 0.202}}, "added_resistance": {"fOhm_m2": {"r²SCAN": 0.608, "PBEsol": 0.571, "LAK": 0.63}, "as_percent_of_the_clean": {"r²SCAN": 310.2, "PBEsol": 292.6, "LAK": 312.1}, "agreement": "Every method has the resistance rise.", "fOhm_m2_on_every_other_k_point": {"r²SCAN": 0.605, "PBEsol": 0.569, "LAK": 0.629}}, "the_boundary": {"about": "In r²SCAN, against the perfect crystal with as many atoms. An atom is disturbed if its dozen or so nearest neighbours lie, as a root mean square, over 0.25 Å from their places on either side. Those counts, the distances and the holes are of the host's atoms alone. A guest's neighbours reach to 1.25 times its shortest bond to another element, allowing for the atoms' sizes.", "guests": [{"height_over_the_boundary's_plane_A": 0.4, "neighbours_A": [["Cu", 2.36], ["Cu", 2.38], ["Cu", 2.4], ["Cu", 2.65], ["Cu", 2.86]], "Voronoi_volume_A3": 16.8, "Bader_charge_e": -0.59}, {"height_over_the_boundary's_plane_A": 0.2, "neighbours_A": [["Cu", 2.24], ["Cu", 2.28], ["Cu", 2.5], ["Cu", 2.59]], "Voronoi_volume_A3": 17.6, "Bader_charge_e": -0.59}, {"height_over_the_boundary's_plane_A": 0.0, "neighbours_A": [["Cu", 2.28], ["Cu", 2.32], ["Cu", 2.58], ["Cu", 2.62]], "Voronoi_volume_A3": 17.9, "Bader_charge_e": -0.57}, {"height_over_the_boundary's_plane_A": -0.4, "neighbours_A": [["Cu", 2.36], ["Cu", 2.4], ["Cu", 2.53], ["Cu", 2.54]], "Voronoi_volume_A3": 18.4, "Bader_charge_e": -0.6}], "the_guest_in_the_bulk": {"sort": "in an atom's place", "neighbours_A": [["Cu", 2.61], ["Cu", 2.61], ["Cu", 2.61], ["Cu", 2.61], ["Cu", 2.61], ["Cu", 2.61], ["Cu", 2.62], ["Cu", 2.62], ["Cu", 2.62], ["Cu", 2.62], ["Cu", 2.62], ["Cu", 2.62]], "Voronoi_volume_A3": 12.6, "Bader_charge_e": -0.61}, "host's_atoms_gained_by_each_repeat": 1, "with_the_guests": {"repeat's_area_A2": 95.9, "excess_volume_A3_per_A2": 1.21, "disturbed_atoms_per_nm2": 39.6, "thickness_of_their_layer_A": 7.4, "change_in_pairs_within_3.05_A_per_nm2": {"Cu–Cu": -35.5}, "shortest_distances_A": {"Cu–Cu": {"here": 2.32, "in_the_bulk": 2.53}}, "roomiest_hole's_distance_to_its_atoms_A": {"here": 3.0, "in_the_bulk": 1.79}}, "clean": {"repeat's_area_A2": 95.9, "excess_volume_A3_per_A2": 0.21, "disturbed_atoms_per_nm2": 38.6, "thickness_of_their_layer_A": 5.9, "change_in_pairs_within_3.05_A_per_nm2": {"Cu–Cu": -10.4}, "shortest_distances_A": {"Cu–Cu": {"here": 2.29, "in_the_bulk": 2.53}}, "roomiest_hole's_distance_to_its_atoms_A": {"here": 2.0, "in_the_bulk": 1.79}}}, "structure": {"repeat_in_the_plane_A": [[9.1162, 0.0, 0.0], [2.1037, 10.5187, 0.0]], "lower_crystal": {"fills_the_heights_below_A": -0.179, "vectors_A": [[0.7012, 3.5062, 0.0], [-8.415, 3.5062, 0.0], [-2.4544, 0.4909, 0.3576]], "atoms_A": [["Cu", 0.701, 3.506, 0.0]]}, "atoms_between_A": [["Cu", 0.705, 3.496, -0.001], ["Cu", 0.0, 0.0, 0.0], ["Cu", 1.398, 7.022, 0.001], ["Cu", 6.655, 0.501, 0.334], ["Cu", 8.062, 7.497, 0.334], ["Cu", 7.366, 3.991, 0.357], ["Cu", 5.607, 7.984, 0.716], ["Cu", 4.907, 4.488, 0.728], ["Cu", 4.215, 0.991, 0.734], ["Cu", 1.763, 1.465, 1.081], ["Cu", 2.451, 4.976, 1.085], ["Cu", 3.158, 8.492, 1.095], ["Cu", 8.415, 1.964, 1.413], ["Cu", 9.117, 5.454, 1.416], ["Cu", 9.813, 8.99, 1.428], ["Cu", 7.354, 9.467, 1.74], ["Cu", 6.655, 5.942, 1.768], ["Cu", 5.958, 2.468, 1.801], ["Cu", 4.194, 6.447, 2.134], ["Cu", 3.511, 2.948, 2.17], ["Cu", 4.924, 9.96, 2.171], ["Cu", 1.745, 6.941, 2.488], ["Cu", 1.057, 3.416, 2.502], ["Cu", 2.464, 10.461, 2.518], ["Cu", 8.407, 7.413, 2.807], ["Cu", 7.003, 0.445, 2.823], ["Cu", 7.717, 3.915, 2.866], ["Cu", 5.947, 7.889, 3.213], ["Cu", 5.257, 4.421, 3.244], ["Cu", 4.567, 0.936, 3.247], ["Cu", 2.783, 4.892, 3.592], ["Cu", 3.5, 8.432, 3.596], ["Cu", 2.122, 1.41, 3.606], ["Cu", 8.768, 1.897, 3.914], ["Cu", 9.453, 5.362, 3.918], ["Cu", 10.176, 8.916, 3.921], ["Cu", 7.681, 9.389, 4.157], ["Cu", 7.021, 5.859, 4.278], ["Cu", 6.319, 2.43, 4.346], ["Cu", 4.511, 6.37, 4.62], ["Cu", 5.276, 9.885, 4.674], ["Cu", 3.866, 2.902, 4.701], ["Cu", 2.079, 6.871, 4.981], ["Cu", 1.368, 3.32, 5.059], ["Cu", 2.826, 10.428, 5.071], ["Cu", 8.764, 7.342, 5.26], ["Cu", 7.347, 0.37, 5.265], ["Cu", 8.028, 3.835, 5.434], ["Cu", 6.267, 7.759, 5.698], ["Cu", 5.606, 4.397, 5.771], ["Cu", 4.937, 0.939, 5.778], ["Cu", 3.102, 4.838, 6.034], ["Cu", 3.836, 8.386, 6.046], ["Cu", 2.498, 1.38, 6.141], ["Cu", 9.762, 5.267, 6.338], ["Cu", 10.476, 8.877, 6.406], ["Cu", 8.986, 1.797, 6.457], ["Cu", 7.976, 9.28, 6.465], ["Cu", 6.622, 2.424, 6.99], ["Cu", 5.638, 9.786, 7.089], ["Cu", 4.196, 2.834, 7.284], ["Cl", 5.954, 6.104, 7.603], ["Cu", 7.288, 0.159, 7.667], ["Cu", 1.438, 3.105, 7.685], ["Cu", 1.263, 0.084, 7.72], ["Cl", 2.936, 7.692, 8.068], ["Cl", 9.091, 6.251, 8.232], ["Cu", 5.004, 0.774, 8.31], ["Cl", 3.127, 4.652, 8.391], ["Cu", 8.24, 3.812, 8.401], ["Cu", 7.462, 8.871, 8.692], ["Cu", 8.732, 1.502, 8.896], ["Cu", 10.845, 9.356, 9.067], ["Cu", 2.814, 1.599, 9.118], ["Cu", 5.316, 9.746, 9.494], ["Cu", 6.439, 2.326, 9.574], ["Cu", 6.104, 4.779, 9.603], ["Cu", 5.735, 7.29, 9.629], ["Cu", 8.875, 10.372, 10.016], ["Cu", 9.187, 7.832, 10.164], ["Cu", 9.603, 5.305, 10.237], ["Cu", 0.931, 2.887, 10.255], ["Cu", 1.154, 0.288, 10.391], ["Cu", 3.575, 8.283, 10.541], ["Cu", 4.291, 3.258, 10.603], ["Cu", 3.943, 5.78, 10.65], ["Cu", 4.644, 0.827, 10.802], ["Cu", 7.833, 3.795, 11.07], ["Cu", 7.086, 8.827, 11.077], ["Cu", 7.452, 6.311, 11.158], ["Cu", 8.199, 1.341, 11.338], ["Cu", 10.622, 9.34, 11.527], ["Cu", 1.862, 6.835, 11.631], ["Cu", 2.239, 4.344, 11.727], ["Cu", 2.575, 1.833, 11.751], ["Cu", 4.986, 9.847, 11.96], ["Cu", 5.336, 7.329, 12.063], ["Cu", 5.716, 4.803, 12.088], ["Cu", 6.076, 2.328, 12.182], ["Cu", 8.498, 10.367, 12.452], ["Cu", 8.86, 7.856, 12.598], ["Cu", 9.219, 5.349, 12.651], ["Cu", 9.582, 2.869, 12.729], ["Cu", 0.808, 0.367, 12.899], ["Cu", 3.25, 8.372, 13.048], ["Cu", 3.621, 5.867, 13.14], ["Cu", 3.983, 3.357, 13.18], ["Cu", 4.305, 0.858, 13.333], ["Cu", 6.74, 8.879, 13.538], ["Cu", 7.096, 6.374, 13.627], ["Cu", 7.463, 3.872, 13.653], ["Cu", 7.817, 1.384, 13.809], ["Cu", 10.265, 9.403, 14.001], ["Cu", 1.498, 6.894, 14.13], ["Cu", 1.865, 4.395, 14.208], ["Cu", 2.215, 1.9, 14.278], ["Cu", 4.653, 9.911, 14.456], ["Cu", 5.006, 7.407, 14.587], ["Cu", 5.371, 4.902, 14.649], ["Cu", 5.718, 2.399, 14.731], ["Cu", 8.161, 10.42, 14.924], ["Cu", 8.505, 7.919, 15.077], ["Cu", 8.857, 5.416, 15.151], ["Cu", 9.218, 2.921, 15.232], ["Cu", 0.454, 0.422, 15.387], ["Cu", 2.899, 8.432, 15.545], ["Cu", 3.262, 5.934, 15.635], ["Cu", 3.625, 3.433, 15.702], ["Cu", 3.96, 0.936, 15.836], ["Cu", 6.407, 8.948, 16.026], ["Cu", 6.761, 6.45, 16.14]], "upper_crystal": {"fills_the_heights_above_A": 16.163, "vectors_A": [[9.1162, 0.0, 0.0], [2.1037, 10.5187, 0.0], [0.3506, -2.5011, 0.1192]], "atoms_A": [["Cu", 6.763, 6.448, 16.104]]}}, "notes_on_the_results": {"doubts": ["The host has changed its form, which the added resistance includes. With the guests taken out again, r²SCAN relaxes it to 0.35 eV a repeat above the clean form, where it has 0.181 fΩ m² against the clean form's 0.196."]}, "run_times": ["search for the boundary's low forms, on the learned potentials NEP89, PET-MAD-XS and PET-MAD, 3 runs: 4,188 to 4,253 s each on 32 vCPUs (AMD EPYC).", "anneals by molecular dynamics, and relaxations with a learned potential, and not DFT (257 atoms): 636 s on one shared H100.", "r²SCAN relaxation of a form of the boundary, in our DFT code, 7 runs (255 to 259 atoms): 14 to 23 s each on one H200.", "r²SCAN single points of the grains' perfect crystals, in our DFT code, 2 runs (1 atoms): 8 to 14 s each on one H200.", "r²SCAN relaxation of the clean boundary, in our DFT code (249 atoms): 11 s on one H200.", "relaxations of the guest in the perfect crystal's holes, on the learned potential PET-MAD (145 atoms): 214 s on 32 vCPUs (AMD EPYC).", "r²SCAN relaxation of the guest in the perfect crystal, in our DFT code, 4 runs (144 to 145 atoms): 16 to 21 s each on one H200.", "r²SCAN single point of the perfect supercell, in our DFT code (144 atoms): 45 s on 16 vCPUs (AMD EPYC).", "r²SCAN single point of the guest in the perfect crystal, in our DFT code (144 atoms): 118 s on one H200.", "r²SCAN single point of the perfect supercell, in our DFT code (144 atoms): 127 s on one H200.", "PBEsol relaxation of the bulk, in our DFT code (1 atoms): 6 s on 16 vCPUs (AMD EPYC).", "PBEsol single point of the guest in the perfect crystal, in our DFT code (144 atoms): 52 s on one H200.", "PBEsol single point of the perfect supercell, in our DFT code (144 atoms): 35 s on one H200.", "RPBE relaxation of the bulk, in our DFT code (1 atoms): 6 s on 16 vCPUs (AMD EPYC).", "RPBE single point of the guest in the perfect crystal, in our DFT code (144 atoms): 60 s on one H200.", "RPBE single point of the perfect supercell, in our DFT code (144 atoms): 41 s on one H200.", "r²SCAN single point of the bicrystal with its guests, in our DFT code (259 atoms): 84 s on one H200.", "PBEsol single point of the bicrystal with its guests, in our DFT code (259 atoms): 46 s on one H200.", "PBEsol single points of the grains' perfect crystals, in our DFT code (1 atoms): 14 s on one H200.", "RPBE single point of the bicrystal with its guests, in our DFT code (259 atoms): 83 s on one H200.", "RPBE single points of the grains' perfect crystals, in our DFT code (1 atoms): 12 s on one H200.", "r²SCAN single point of the bicrystal, in our DFT code (249 atoms): 128 s on one H200.", "PBEsol single point of the bicrystal, in our DFT code (249 atoms): 43 s on one H200.", "RPBE single point of the bicrystal, in our DFT code (249 atoms): 45 s on one H200.", "r²SCAN transmission in our DFT code, 3 runs (378 to 383 atoms): 236 to 248 s each on one H200.", "PBEsol transmission in our DFT code, 2 runs (378 to 383 atoms): 226 to 227 s each on one H200.", "LAK transmission in our DFT code, 2 runs (378 to 383 atoms): 264 to 267 s each on one H200.", "r²SCAN relaxation of the boundary with its guests taken out again, in our DFT code (251 atoms): 46 s on one H200."]}